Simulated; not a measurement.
{"material": "ZrOs on diamond(110)", "family": "contacts to diamond", "design": {"semiconductor": "diamond", "face": "(110)", "contact": "ZrOs", "termination": null}, "name": "ZrOs on diamond(110)", "semiconductor": "diamond", "semiconductor_face": "(110)", "contact": "ZrOs", "contact_structure": "relaxed from COD 1523503", "contact_space_group": "Pm-3m", "spin": "none, so any magnetic order is left out", "terminating_element": null, "segregated_element": null, "method": "Periodic cells of alternating semiconductor and contact, each with two interfaces and its own orientation of the contact, which takes the strain. The learned potential PET-MAD chose each cell's endings and arrangement. Our DFT code then relaxed all but the semiconductor's middle in r²SCAN (PAW, 480 eV). A barrier joins r²SCAN's Fermi level to the bulk's HSE06 band edges through the electrostatic potential in that middle, with spin–orbit coupling in the valence edge. It and the interface energy are means of the cell's two interfaces. The interface energy is against the bulk semiconductor and the strained contact, whose strain energy is the learned potential's, at the chemical potentials given, which are in the middle of any range that is left free, and against the pure element for any added atoms. That with no reservoir has each cell at the potentials that favour it least, of those that the two crystals allow. A relaxation has settled once its forces are under 0.12 eV/Å and the next step promises under 0.03 eV, or once they are under 0.35 eV/Å and two steps have gained under 0.03 eV.", "check_against_measurements": {"summary": "This method failed its comparison with measurements on such contacts. Against published hole barriers of 38 contacts on bare or terminated diamond, it was 0.62 eV off (root mean square), and 0.31 eV too high on average. The difference between two contacts or terminations was 0.66 eV off, which ties with the 0.67 eV of predicting none. Compounds and interface energies are unchecked. That comparison came before terminated faces were made to keep their order, and a rerun of most of those cases was no better. The calculated gap is 5.30 eV, against a measured 5.47 (as quoted by Baumann and Nemanich, Journal of Applied Physics 83, 2072, 1998). So these values are this method's, and aren't known to be a real contact's.", "properties": {}}, "notes": ["with one cell, the barrier is that of the arrangement found, and another search could give a different one", "every interface is clean and at 0 K; the search lets the outer 3 to 4 Å of each crystal mix, which for a reactive metal can take up most or all of the contact, as that may be only 11 Å thick", "the search is short and can miss the lowest arrangement, and the barriers have no image lowering or band bending", "the k-mesh is shifted to leave out the zone's centre, so states at a band's very edge aren't sampled; a negative barrier means that the Fermi level lies in the band, and its size is rough", "VASP supplied the band edges' small steps from the k-mesh to the true extrema, and the spin–orbit shift"], "electron_barrier_eV": 4.29, "hole_barrier_eV": 1.01, "hse06_band_gap_eV": 5.3, "interface_energy_J_per_m2": 3.5, "interface_energy_with_no_reservoir_J_per_m2": 3.97, "values_are": "means over the cells", "cells_without_a_result": 0, "barrier_standard_error_eV": 0.14, "barrier_standard_error_is": "from the 0.14 eV by which such a contact's cells usually scatter", "chemical_potentials_against_the_elements_eV": {"C": 0.0, "Zr": -0.63, "Os": -0.63}, "cells": [{"contact_face": "(100)", "contact_strains_percent": [3.2, -2.7], "area_angstrom2": 53.8, "formula": "C158Os20Zr25", "electron_barrier_eV": 4.29, "hole_barrier_eV": 1.01, "interface_energy_J_per_m2": 3.5, "k_mesh": [4, 4, 1], "largest_force_eV_per_angstrom": 0.344, "relaxation_settled": true, "thickest_mixed_layer_angstrom": 0.0, "contact_atoms": 45, "contact_atoms_over_3.6_angstrom_from_the_semiconductors": 33, "structure_from_the_learned_potential": {"lattice_angstrom": [[0.0, 7.121, 0.0], [-7.553, 0.0, 0.0], [1.425, -0.569, 32.232]], "species": ["Zr", "Zr", "Zr", "Zr", "Zr", "Os", "Os", "Os", "Os", "Os", "Zr", "Zr", "Zr", "Zr", "Zr", "C", "C", "C", "C", "C", "C", "C", "C", "C", "C", "C", "C", "C", "C", "C", "C", "C", "C", "C", "C", "C", "C", "C", "C", "C", "C", "C", "C", "C", "C", "C", "C", "C", "C", "C", "C", "C", "C", "C", "C", "C", "C", "C", "C", "C", "C", "C", "C", "C", "C", "C", "C", "C", "C", "C", "C", "C", "C", "C", "C", "C", "C", "C", "C", "C", "C", "C", "C", "C", "C", "C", "C", "C", "C", "C", "C", "C", "C", "C", "C", "C", "C", "C", "C", "C", "C", "C", "C", "C", "C", "C", "C", "C", "C", "C", "C", "C", "C", "C", "C", "C", "C", "C", "C", "C", "C", "C", "C", "C", "C", "C", "C", "C", "C", "C", "C", "C", "C", "C", "C", "C", "C", "C", "C", "C", "C", "C", "C", "C", "C", "C", "C", "C", "C", "C", "C", "C", "C", "C", "C", "C", "C", "C", "C", "C", "C", "C", "C", "C", "C", "C", "C", "C", "C", "C", "C", "C", "C", "Zr", "Zr", "Zr", "Zr", "Zr", "Os", "Os", "Os", "Os", "Os", "Zr", "Zr", "Zr", "Zr", "Zr", "Os", "Os", "Os", "Os", "Os", "Zr", "Zr", "Zr", "Zr", "Zr", "Os", "Os", "Os", "Os", "Os"], "cartesian_positions_angstrom": [[-3.855, 4.296, -13.453], [-5.365, 0.009, -13.446], [-2.342, 1.453, -13.449], [-6.892, 2.854, -13.441], [-0.842, 5.714, -13.425], [-4.599, 2.16, -11.9], [-6.169, 4.95, -11.842], [-0.091, 0.739, -11.851], [-1.563, 3.59, -11.854], [-3.087, 6.457, -11.847], [-3.853, 4.254, -10.175], [-5.345, 0.05, -10.16], [-2.405, 1.547, -10.068], [-6.748, 2.767, -10.058], [-0.833, 5.847, -10.029], [-6.182, 5.117, -9.694], [-6.287, 4.425, -8.271], [-2.551, 3.577, -8.199], [-3.761, 0.821, -8.181], [-6.296, 0.878, -8.183], [-1.287, 4.418, -8.183], [-7.551, 0.039, -8.162], [-1.254, 0.84, -8.168], [-5.028, 3.583, -8.159], [-0.038, 3.586, -8.151], [-2.495, 0.037, -8.12], [-3.79, 4.415, -8.058], [-5.021, 0.043, -8.048], [-5.038, 2.653, -6.952], [-6.304, 5.356, -6.953], [-0.002, 6.22, -6.937], [-3.768, 1.801, -6.946], [-2.514, 2.656, -6.939], [-2.519, 6.201, -6.931], [-1.256, 1.798, -6.922], [-0.005, 2.673, -6.927], [-1.268, 5.341, -6.931], [-6.298, 1.801, -6.935], [-5.046, 6.217, -6.908], [-3.786, 5.355, -6.897], [-6.298, 4.46, -5.682], [-0.007, 7.125, -5.666], [-5.046, 3.559, -5.673], [-2.522, 7.124, -5.669], [-2.522, 3.564, -5.662], [-3.778, 0.897, -5.672], [-6.3, 0.889, -5.673], [-1.266, 0.895, -5.663], [-1.26, 4.455, -5.662], [0.0, 3.566, -5.666], [-3.785, 4.453, -5.65], [-5.039, 0.002, -5.653], [-5.047, 2.672, -4.411], [-6.296, 5.351, -4.405], [-3.786, 1.785, -4.408], [-6.302, 1.779, -4.411], [-0.005, 6.232, -4.409], [-2.522, 6.235, -4.407], [-2.52, 2.664, -4.406], [-1.265, 5.345, -4.403], [-1.256, 1.785, -4.402], [-3.779, 5.342, -4.397], [0.0, 2.678, -4.409], [-5.036, 6.237, -4.403], [0.0, 0.0, -3.147], [-1.259, 4.451, -3.147], [0.0, 3.561, -3.147], [-1.259, 0.89, -3.147], [-5.036, 0.0, -3.147], [-6.294, 4.451, -3.147], [-5.036, 3.561, -3.147], [-6.294, 0.89, -3.147], [-2.518, 0.0, -3.147], [-3.777, 4.451, -3.147], [-2.518, 3.561, -3.147], [-3.777, 0.89, -3.147], [-6.294, 1.78, -1.888], [0.0, 6.231, -1.888], [-6.294, 5.341, -1.888], [0.0, 2.67, -1.888], [-3.777, 1.78, -1.888], [-5.036, 6.231, -1.888], [-3.777, 5.341, -1.888], [-5.036, 2.67, -1.888], [-1.259, 1.78, -1.888], [-2.518, 6.231, -1.888], [-1.259, 5.341, -1.888], [-2.518, 2.67, -1.888], [-5.036, 3.561, -0.629], [-6.294, 0.89, -0.629], [-5.036, 0.0, -0.629], [-6.294, 4.451, -0.629], [-2.518, 3.561, -0.629], [-3.777, 0.89, -0.629], [-2.518, 0.0, -0.629], [-3.777, 4.451, -0.629], [0.0, 3.561, -0.629], [-1.259, 0.89, -0.629], [0.0, 0.0, -0.629], [-1.259, 4.451, -0.629], [-3.777, 5.341, 0.629], [-5.036, 2.67, 0.629], [-3.777, 1.78, 0.629], [-5.036, 6.231, 0.629], [-1.259, 5.341, 0.629], [-2.518, 2.67, 0.629], [-1.259, 1.78, 0.629], [-2.518, 6.231, 0.629], [-6.294, 5.341, 0.629], [-7.553, 2.67, 0.629], [-6.294, 1.78, 0.629], [-7.553, 6.231, 0.629], [-2.518, 0.0, 1.888], [-3.777, 4.451, 1.888], [-2.518, 3.561, 1.888], [-3.777, 0.89, 1.888], [0.0, 0.0, 1.888], [-1.259, 4.451, 1.888], [0.0, 3.561, 1.888], [-1.259, 0.89, 1.888], [-5.036, 0.0, 1.888], [-6.294, 4.451, 1.888], [-5.036, 3.561, 1.888], [-6.294, 0.89, 1.888], [-1.259, 1.78, 3.147], [-2.518, 6.231, 3.147], [-1.259, 5.341, 3.147], [-2.518, 2.67, 3.147], [-6.294, 1.78, 3.147], [-7.553, 6.231, 3.147], [-6.294, 5.341, 3.147], [-7.553, 2.67, 3.147], [-3.777, 1.78, 3.147], [-5.036, 6.231, 3.147], [-3.777, 5.341, 3.147], [-5.036, 2.67, 3.147], [-1.259, 0.896, 4.399], [-2.52, 3.56, 4.392], [-5.037, 3.564, 4.404], [-6.292, 4.456, 4.406], [-0.005, 0.0, 4.41], [-1.26, 4.454, 4.416], [-3.78, 0.889, 4.411], [-5.04, 0.003, 4.409], [-3.777, 4.454, 4.414], [-2.519, -0.001, 4.416], [-6.303, 0.893, 4.411], [0.003, 3.57, 4.425], [-2.515, 2.664, 5.649], [-1.251, 1.802, 5.654], [-6.298, 5.34, 5.672], [-5.048, 6.221, 5.671], [-5.031, 2.68, 5.676], [-3.782, 1.812, 5.676], [-0.0, 6.222, 5.678], [-2.524, 6.22, 5.696], [-3.783, 5.364, 5.692], [-6.297, 1.795, 5.689], [-1.254, 5.361, 5.694], [0.006, 2.667, 5.693], [-1.282, 0.855, 6.797], [-2.516, 3.611, 6.807], [-3.805, 0.859, 6.871], [-6.267, 4.428, 6.895], [-1.274, 4.437, 6.905], [-6.313, 0.85, 6.915], [-5.051, 0.06, 6.911], [-5.017, 3.602, 6.927], [-2.539, 0.077, 6.929], [-0.014, 0.013, 6.93], [-3.757, 4.438, 6.948], [-0.019, 3.593, 7.013], [-0.12, 2.908, 8.439], [-5.464, 2.173, 8.771], [-7.098, 5.25, 8.802], [-3.895, 6.475, 8.812], [-0.949, 0.846, 8.907], [-2.446, 3.763, 8.925], [-3.21, 1.556, 10.592], [-6.206, 0.153, 10.595], [-4.735, 4.421, 10.6], [-0.13, 3.06, 10.592], [-1.699, 5.851, 10.642], [-5.454, 2.298, 12.17], [-6.956, 5.158, 12.186], [-3.953, 6.56, 12.193], [-0.93, 0.88, 12.191], [-2.441, 3.717, 12.199], [-6.21, 0.163, 13.857], [-4.707, 4.428, 13.866], [-3.191, 1.583, 13.854], [-1.682, 5.856, 13.86], [-0.166, 3.009, 13.849], [-6.964, 5.145, 15.491], [-5.456, 2.295, 15.486], [-3.944, 6.569, 15.494], [-2.434, 3.72, 15.488], [-0.922, 0.871, 15.483], [-6.214, 0.153, 17.121], [-4.705, 4.428, 17.13], [-3.189, 1.582, 17.117], [-1.68, 5.855, 17.123], [-0.164, 3.01, 17.112]]}, "structure_relaxed_in_r2scan": {"lattice_angstrom": [[0.0, 7.121, 0.0], [-7.553, 0.0, 0.0], [1.062, -0.916, 32.153]], "species": ["Zr", "Zr", "Zr", "Zr", "Zr", "Os", "Os", "Os", "Os", "Os", "Zr", "Zr", "Zr", "Zr", "Zr", "C", "C", "C", "C", "C", "C", "C", "C", "C", "C", "C", "C", "C", "C", "C", "C", "C", "C", "C", "C", "C", "C", "C", "C", "C", "C", "C", "C", "C", "C", "C", "C", "C", "C", "C", "C", "C", "C", "C", "C", "C", "C", "C", "C", "C", "C", "C", "C", "C", "C", "C", "C", "C", "C", "C", "C", "C", "C", "C", "C", "C", "C", "C", "C", "C", "C", "C", "C", "C", "C", "C", "C", "C", "C", "C", "C", "C", "C", "C", "C", "C", "C", "C", "C", "C", "C", "C", "C", "C", "C", "C", "C", "C", "C", "C", "C", "C", "C", "C", "C", "C", "C", "C", "C", "C", "C", "C", "C", "C", "C", "C", "C", "C", "C", "C", "C", "C", "C", "C", "C", "C", "C", "C", "C", "C", "C", "C", "C", "C", "C", "C", "C", "C", "C", "C", "C", "C", "C", "C", "C", "C", "C", "C", "C", "C", "C", "C", "C", "C", "C", "C", "C", "C", "C", "C", "C", "C", "C", "Zr", "Zr", "Zr", "Zr", "Zr", "Os", "Os", "Os", "Os", "Os", "Zr", "Zr", "Zr", "Zr", "Zr", "Os", "Os", "Os", "Os", "Os", "Zr", "Zr", "Zr", "Zr", "Zr", "Os", "Os", "Os", "Os", "Os"], "cartesian_positions_angstrom": [[-3.641, 4.49, -13.416], [-5.162, 0.202, -13.444], [-2.135, 1.642, -13.421], [-6.68, 3.042, -13.414], [-0.624, 5.901, -13.375], [-4.401, 2.353, -11.858], [-5.917, 5.148, -11.84], [0.082, 0.925, -11.833], [-1.356, 3.752, -11.827], [-2.906, 6.65, -11.828], [-3.586, 4.514, -10.157], [-5.17, 0.229, -10.216], [-2.28, 1.741, -10.047], [-6.547, 2.952, -10.056], [-0.623, 6.026, -10.0], [-6.074, 5.311, -9.591], [-6.25, 4.474, -8.237], [-2.53, 3.582, -8.199], [-3.746, 0.82, -8.19], [-6.274, 0.865, -8.177], [-1.295, 4.461, -8.188], [-7.53, 0.047, -8.096], [-1.251, 0.8, -8.158], [-5.03, 3.608, -8.147], [-0.034, 3.62, -8.183], [-2.498, 0.042, -8.05], [-3.787, 4.411, -8.06], [-5.021, 0.047, -8.015], [-5.037, 2.665, -6.959], [-6.292, 5.36, -6.917], [0.01, 6.22, -6.922], [-3.777, 1.801, -6.956], [-2.52, 2.664, -6.957], [-2.517, 6.187, -6.918], [-1.255, 1.818, -6.944], [0.002, 2.691, -6.954], [-1.263, 5.341, -6.922], [-6.289, 1.811, -6.943], [-5.03, 6.213, -6.908], [-3.776, 5.34, -6.892], [-6.29, 4.442, -5.681], [0.003, 7.133, -5.662], [-5.029, 3.557, -5.664], [-2.517, 7.128, -5.662], [-2.522, 3.566, -5.674], [-3.773, 0.898, -5.68], [-6.29, 0.898, -5.677], [-1.259, 0.892, -5.679], [-1.256, 4.442, -5.666], [0.002, 3.563, -5.662], [-3.779, 4.452, -5.64], [-5.033, 0.01, -5.651], [-5.031, 2.667, -4.407], [-6.296, 5.34, -4.41], [-3.77, 1.781, -4.41], [-6.29, 1.781, -4.41], [0.003, 6.238, -4.41], [-2.511, 6.23, -4.404], [-2.518, 2.676, -4.415], [-1.253, 5.339, -4.409], [-1.261, 1.784, -4.413], [-3.776, 5.348, -4.393], [0.003, 2.666, -4.406], [-5.04, 6.237, -4.405], [0.0, 0.0, -3.147], [-1.259, 4.451, -3.147], [0.0, 3.561, -3.147], [-1.259, 0.89, -3.147], [-5.036, 0.0, -3.147], [-6.294, 4.451, -3.147], [-5.036, 3.561, -3.147], [-6.294, 0.89, -3.147], [-2.518, 0.0, -3.147], [-3.777, 4.451, -3.147], [-2.518, 3.561, -3.147], [-3.777, 0.89, -3.147], [-6.294, 1.78, -1.888], [0.0, 6.231, -1.888], [-6.294, 5.341, -1.888], [0.0, 2.67, -1.888], [-3.777, 1.78, -1.888], [-5.036, 6.231, -1.888], [-3.777, 5.341, -1.888], [-5.036, 2.67, -1.888], [-1.259, 1.78, -1.888], [-2.518, 6.231, -1.888], [-1.259, 5.341, -1.888], [-2.518, 2.67, -1.888], [-5.036, 3.561, -0.629], [-6.294, 0.89, -0.629], [-5.036, 0.0, -0.629], [-6.294, 4.451, -0.629], [-2.518, 3.561, -0.629], [-3.777, 0.89, -0.629], [-2.518, 0.0, -0.629], [-3.777, 4.451, -0.629], [0.0, 3.561, -0.629], [-1.259, 0.89, -0.629], [0.0, 0.0, -0.629], [-1.259, 4.451, -0.629], [-3.777, 5.341, 0.629], [-5.036, 2.67, 0.629], [-3.777, 1.78, 0.629], [-5.036, 6.231, 0.629], [-1.259, 5.341, 0.629], [-2.518, 2.67, 0.629], [-1.259, 1.78, 0.629], [-2.518, 6.231, 0.629], [-6.294, 5.341, 0.629], [-7.553, 2.67, 0.629], [-6.294, 1.78, 0.629], [-7.553, 6.231, 0.629], [-2.518, 0.0, 1.888], [-3.777, 4.451, 1.888], [-2.518, 3.561, 1.888], [-3.777, 0.89, 1.888], [0.0, 0.0, 1.888], [-1.259, 4.451, 1.888], [0.0, 3.561, 1.888], [-1.259, 0.89, 1.888], [-5.036, 0.0, 1.888], [-6.294, 4.451, 1.888], [-5.036, 3.561, 1.888], [-6.294, 0.89, 1.888], [-1.259, 1.78, 3.147], [-2.518, 6.231, 3.147], [-1.259, 5.341, 3.147], [-2.518, 2.67, 3.147], [-6.294, 1.78, 3.147], [-7.553, 6.231, 3.147], [-6.294, 5.341, 3.147], [-7.553, 2.67, 3.147], [-3.777, 1.78, 3.147], [-5.036, 6.231, 3.147], [-3.777, 5.341, 3.147], [-5.036, 2.67, 3.147], [-1.253, 0.886, 4.392], [-2.514, 3.566, 4.391], [-5.034, 3.566, 4.406], [-6.289, 4.451, 4.404], [0.002, -0.005, 4.412], [-1.26, 4.457, 4.41], [-3.775, 0.883, 4.406], [-5.037, 0.001, 4.413], [-3.774, 4.452, 4.412], [-2.514, -0.005, 4.417], [-6.297, 0.89, 4.406], [0.002, 3.573, 4.414], [-2.512, 2.672, 5.64], [-1.254, 1.801, 5.652], [-6.288, 5.323, 5.692], [-5.037, 6.201, 5.679], [-5.025, 2.677, 5.669], [-3.773, 1.826, 5.662], [0.005, 6.207, 5.682], [-2.518, 6.21, 5.694], [-3.778, 5.348, 5.698], [-6.301, 1.802, 5.669], [-1.25, 5.352, 5.702], [0.002, 2.665, 5.661], [-1.274, 0.843, 6.761], [-2.503, 3.606, 6.804], [-3.791, 0.853, 6.798], [-6.258, 4.398, 6.916], [-1.257, 4.41, 6.891], [-6.312, 0.848, 6.841], [-5.038, 0.093, 6.901], [-4.999, 3.558, 6.932], [-2.546, 0.066, 6.932], [-0.012, 0.027, 6.921], [-3.759, 4.433, 6.945], [-0.034, 3.549, 6.987], [-0.2, 2.726, 8.345], [-5.637, 2.006, 8.744], [-7.273, 5.084, 8.795], [-3.986, 6.29, 8.794], [-1.089, 0.689, 8.955], [-2.653, 3.525, 8.906], [-3.346, 1.392, 10.572], [-6.332, -0.007, 10.578], [-4.892, 4.284, 10.573], [-0.322, 2.892, 10.591], [-1.848, 5.687, 10.604], [-5.618, 2.14, 12.122], [-7.115, 4.999, 12.158], [-4.109, 6.398, 12.165], [-1.082, 0.718, 12.186], [-2.601, 3.55, 12.162], [-6.364, 0.01, 13.826], [-4.863, 4.273, 13.835], [-3.345, 1.423, 13.826], [-1.84, 5.694, 13.829], [-0.324, 2.85, 13.811], [-7.117, 4.987, 15.458], [-5.61, 2.138, 15.44], [-4.1, 6.412, 15.449], [-2.586, 3.563, 15.449], [-1.074, 0.713, 15.447], [-6.366, -0.006, 17.071], [-4.852, 4.274, 17.087], [-3.337, 1.432, 17.068], [-1.83, 5.701, 17.071], [-0.312, 2.852, 17.063]]}}], "notes_on_the_results": {"notes": ["the search could add or remove atoms at the chemical potentials given, as if from a reservoir, and the interface energy includes what that gained; had the two crystals been their only source, with pure elements left over, the same cells would give 3.97 J/m², or less if those elements reacted in turn"]}, "run_times": ["structure search with the learned potential PET-MAD, 2 runs (94 to 203 atoms): 417 to 789 s each on 16 vCPUs (Intel Xeon).", "r²SCAN relaxation in our DFT code (203 atoms): 361 s on 16 vCPUs (AMD EPYC).", "r²SCAN single point in our DFT code (203 atoms): 885 s on 16 vCPUs (Intel Xeon)."]}